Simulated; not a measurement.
{"material": "amorphous SiO₂/largely crystalline HfO₂ with an oxide layer of 75% Ga and 25% Nb", "family": "dipole layers between amorphous silica and largely crystalline hafnia", "design": {"dopant": "Nb", "codopant": "Ga", "share": 75}, "added_cations_1e14_per_cm2": {"Ga": 5.44, "Nb": 1.81}, "method": "Learned potentials made this structure. NEP89 quenched the two films, and PET-MAD relaxed them, and then, with every mass set to 25 u, melted the middle of the stack at 5000 K, held it at 3200 K for 4.5 ps, cooled it to 1400 K in 9 ps and then to 100 K, and relaxed it. r²SCAN at 500 eV (PAW, Γ point, dipole correction) then relaxed it for up to 12 steps, towards 0.12 eV/Å. Atoms tagged 0 stayed where the potentials put them, and those tagged 2 moved as one body. The undoped stacks' and crystalline oxides' values were calculated beforehand in the DFT code, with the same PAW files. A threshold shift is the vacuum step of a blank, which is the same stack with a layer of HfO₂, less this stack's.", "check_against_measurements": "This method missed its check: for six elements, differences between mean shifts were 0.32 V off, where 0.25 was allowed and predicting no change gives 0.44. That supports a large change's direction, and not its size. The other quantities are unchecked. No measured shift was compared for Ga. No measured shift was compared for Nb.", "limits": "There is no silicon channel, gate metal or fixed charge, and the layer was put at the interface by hand. The potentials have no explicit long-range electrostatics. PET-MAD's energies favour large dipoles more than r²SCAN's do, so it probably exaggerates differences between layers. The slab's free faces can set its gap. The melt's height is fixed by an assumed volume for each oxide, which the added thickness mostly repeats.", "note": "This is one small glass. Its step scatters from glass to glass by 0.6 to 1.2 V, depending on the layer, so only the mean of many is a prediction. A state's shares are as the DFT code divides it among the atoms, and another division would give other shares.", "zero_of_the_shifts": "The blank only adds HfO₂ to HfO₂, which should shift nothing, yet its vacuum step lies 0.26 ± 0.05 V from that of the stack with no layer, for an unknown cause. So the zero of these shifts is unsure by about that much, and those from the blank were mostly more negative than the measured ones.", "threshold_shift_of_all_cells_V": {"mean": 0.107, "standard_error": 0.062, "cells": 126, "mean_from_the_stack_with_no_layer": 0.369}, "r2SCAN": {"vacuum_step_hafnia_less_silica_eV": -1.253, "slab_gap_eV": 3.446, "highest_filled_state_shares": {"Si": 0.03, "O": 0.95, "Hf": 0.0, "Ga": 0.02, "Nb": 0.0}, "lowest_empty_state_shares": {"Si": 0.01, "O": 0.33, "Hf": 0.02, "Ga": 0.02, "Nb": 0.63}, "threshold_shift_V": -0.165, "largest_force_left_eV_per_angstrom": 0.093, "dopants": {"Ga": {"effective_coordination_number": 4.49, "oxygen_bond_angstrom": 1.907, "share_of_its_oxygens_on_Si": 0.22, "share_of_its_oxygens_on_Hf": 0.7}, "Nb": {"effective_coordination_number": 3.85, "oxygen_bond_angstrom": 1.846, "share_of_its_oxygens_on_Si": 0.29, "share_of_its_oxygens_on_Hf": 0.43}}, "Si_O_Si_bridges": 44, "oxygens_on_one_Si": 8, "O_O_bonds": 0}, "structure_from_the_learned_potentials": {"cell_angstrom": [10.5, 10.5, 29.0], "elements": "Si O O Si Si Si Si O O Si Si O Si O O O O O O Si O O Si O O O O Si O Si O Si O O O O O O Si O O O Si O Si O Si Si O Si O Si Si O O Si O O O O O O O Si O Si O O O O O O O O O Hf Hf Hf O O O Hf O Hf O Hf O Hf Hf Hf O O O Hf O O Hf Hf O O Hf Hf O O O Hf O O Hf O O Hf O O O O O Hf Hf O O Hf O O Hf O O Hf Hf O O O O O O O O O O O Hf O O O O Ga O O O O O O Ga Ga Ga O O O Ga Nb Nb O Ga O O O", "tags": "0001100000110101011101100110010111110111010011111000110111100100101010101212122222122221221121121121212111221112112121221122122221112112112111221111111111111111111111", "positions_angstrom": [[0.76, 0.581, 5.958], [4.452, 4.374, 8.124], [8.65, 3.185, 6.847], [4.823, 4.749, 11.83], [9.27, 4.549, 10.618], [4.683, 7.5, 6.658], [5.706, 1.906, 6.051], [0.191, 9.733, 6.665], [2.17, 0.05, 5.306], [8.631, 1.666, 6.258], [6.03, 7.09, 10.442], [4.436, 7.479, 10.379], [9.533, 9.768, 7.807], [9.713, 7.128, 13.554], [4.379, 6.017, 6.045], [10.205, 3.712, 11.599], [1.183, 1.844, 6.883], [1.991, 10.272, 10.906], [7.793, 3.942, 10.935], [8.445, 0.767, 12.544], [5.341, 3.475, 5.786], [5.681, 10.236, 9.544], [7.301, 3.62, 12.472], [3.704, 10.429, 7.561], [3.813, 7.754, 8.013], [3.616, 1.323, 12.394], [9.589, 6.093, 11.089], [9.352, 4.511, 7.451], [2.787, 3.875, 6.147], [2.635, 6.096, 13.653], [4.206, 8.718, 5.667], [0.453, 2.452, 12.217], [10.316, 9.83, 9.261], [7.779, 2.18, 13.004], [0.6, 8.233, 16.226], [7.755, 0.329, 11.114], [7.197, 1.58, 5.508], [6.884, 8.347, 10.958], [3.244, 4.336, 9.227], [5.983, 5.789, 11.38], [8.646, 0.603, 7.5], [3.934, 4.061, 10.663], [1.56, 3.396, 7.095], [2.054, 3.38, 8.64], [3.166, 7.303, 9.379], [2.612, 5.125, 14.968], [0.012, 6.926, 12.162], [2.792, 1.166, 10.984], [1.854, 8.183, 9.522], [7.62, 7.162, 7.806], [9.89, 1.242, 5.265], [4.726, 0.668, 8.591], [6.411, 9.915, 10.995], [1.648, 2.271, 11.142], [8.622, 8.436, 7.803], [0.918, 9.223, 10.299], [6.912, 6.634, 9.16], [3.761, 1.396, 9.705], [5.653, 3.554, 12.542], [9.582, 4.357, 9.047], [0.354, 4.46, 6.816], [0.254, 8.395, 11.52], [4.675, 0.869, 5.331], [4.265, 4.461, 6.5], [10.028, 1.106, 12.292], [3.661, 10.243, 5.936], [2.59, 5.803, 9.361], [8.454, 5.859, 7.222], [1.384, 6.136, 12.61], [5.608, 1.663, 7.668], [7.853, 4.762, 13.431], [6.298, 7.531, 6.919], [2.38, 4.027, 17.409], [6.462, 1.548, 23.733], [8.204, 6.451, 15.59], [5.024, 1.547, 22.207], [5.974, 1.685, 18.488], [10.279, 5.042, 22.203], [6.136, 10.296, 21.92], [8.907, 5.041, 23.671], [3.61, 6.802, 21.728], [10.274, 1.546, 22.204], [5.481, 0.393, 14.824], [5.021, 8.548, 22.213], [3.608, 10.3, 21.725], [7.609, 10.295, 23.305], [8.868, 3.287, 21.72], [3.265, 6.847, 19.667], [7.612, 6.795, 23.305], [7.612, 3.292, 23.303], [6.294, 8.645, 16.323], [4.679, 8.613, 20.043], [3.651, 8.552, 23.685], [0.737, 5.132, 18.337], [10.002, 5.132, 20.025], [8.862, 6.797, 21.72], [3.388, 10.281, 19.525], [8.534, 6.851, 19.608], [1.21, 8.547, 23.732], [0.19, 5.077, 16.215], [2.359, 6.797, 23.31], [8.731, 3.257, 19.6], [6.145, 3.295, 21.912], [7.528, 5.044, 19.901], [1.934, 10.14, 17.904], [3.362, 3.387, 19.567], [0.896, 3.294, 21.912], [6.468, 5.043, 23.733], [0.603, 1.316, 18.258], [5.026, 10.429, 18.164], [5.51, 5.298, 16.268], [2.361, 3.294, 23.306], [7.573, 1.285, 19.553], [7.257, 3.303, 18.101], [0.888, 6.796, 21.919], [2.648, 0.001, 14.796], [0.886, 10.298, 21.919], [6.079, 5.032, 18.459], [2.357, 10.298, 23.309], [8.903, 8.547, 23.675], [2.296, 1.642, 19.429], [5.865, 8.437, 18.245], [3.652, 1.547, 23.681], [3.617, 3.293, 21.724], [1.264, 3.491, 15.522], [6.137, 6.798, 21.921], [1.215, 5.044, 23.732], [10.273, 8.547, 22.205], [5.028, 5.044, 22.208], [3.67, 8.492, 16.766], [0.8, 1.815, 16.366], [4.728, 3.318, 17.968], [8.858, 10.297, 21.718], [4.775, 1.683, 20.067], [2.19, 8.648, 19.908], [6.463, 8.546, 23.735], [10.252, 3.276, 18.28], [10.023, 1.565, 20.112], [1.21, 1.55, 23.734], [9.99, 8.399, 20.12], [0.683, 8.559, 18.482], [7.509, 8.78, 19.456], [3.656, 5.046, 23.677], [8.902, 1.542, 23.678], [1.854, 6.854, 18.189], [6.472, 9.456, 13.94], [9.843, 6.832, 18.022], [3.588, 2.73, 15.253], [2.198, 4.988, 19.85], [4.784, 4.912, 20.08], [7.14, 6.723, 18.062], [9.833, 10.214, 18.28], [8.015, 6.509, 13.709], [3.93, 4.337, 16.265], [9.9, 6.752, 16.07], [4.704, 6.708, 18.33], [8.156, 10.135, 13.656], [5.556, 9.988, 12.36], [6.411, 6.903, 15.803], [2.38, 8.81, 15.663], [3.97, 1.184, 14.226], [0.985, 2.883, 13.679], [8.673, 10.257, 19.793], [6.478, 7.544, 13.943], [3.911, 5.597, 12.835], [2.75, 7.621, 14.246]]}, "structure_after_r2SCAN": {"cell_angstrom": [10.5, 10.5, 29.0], "elements": "Si O O Si Si Si Si O O Si Si O Si O O O O O O Si O O Si O O O O Si O Si O Si O O O O O O Si O O O Si O Si O Si Si O Si O Si Si O O Si O O O O O O O Si O Si O O O O O O O O O Hf Hf Hf O O O Hf O Hf O Hf O Hf Hf Hf O O O Hf O O Hf Hf O O Hf Hf O O O Hf O O Hf O O Hf O O O O O Hf Hf O O Hf O O Hf O O Hf Hf O O O O O O O O O O O Hf O O O O Ga O O O O O O Ga Ga Ga O O O Ga Nb Nb O Ga O O O", "tags": "0001100000110101011101100110010111110111010011111000110111100100101010101212122222122221221121121121212111221112112121221122122221112112112111221111111111111111111111", "positions_angstrom": [[0.76, 0.581, 5.958], [4.452, 4.374, 8.124], [8.65, 3.185, 6.847], [4.723, 4.818, 11.809], [9.153, 4.549, 10.594], [4.683, 7.5, 6.658], [5.706, 1.906, 6.051], [0.191, 9.733, 6.665], [2.17, 0.05, 5.306], [8.631, 1.666, 6.258], [5.984, 7.157, 10.438], [4.392, 7.552, 10.378], [9.533, 9.768, 7.807], [9.458, 7.229, 13.468], [4.379, 6.017, 6.045], [10.084, 3.739, 11.605], [1.183, 1.844, 6.883], [1.994, 10.228, 10.915], [7.672, 3.937, 10.895], [8.308, 0.835, 12.649], [5.341, 3.475, 5.786], [5.658, 10.262, 9.571], [7.196, 3.687, 12.46], [3.704, 10.429, 7.561], [3.813, 7.754, 8.013], [3.519, 1.514, 12.248], [9.398, 6.121, 11.041], [9.352, 4.511, 7.451], [2.787, 3.875, 6.147], [2.465, 6.3, 13.479], [4.206, 8.718, 5.667], [0.36, 2.452, 12.142], [10.31, 9.876, 9.246], [7.659, 2.272, 13.04], [0.266, 8.575, 15.858], [7.675, 0.372, 11.204], [7.197, 1.58, 5.508], [6.838, 8.393, 10.997], [3.238, 4.34, 9.212], [5.903, 5.841, 11.364], [8.646, 0.603, 7.5], [3.905, 4.041, 10.649], [1.56, 3.396, 7.095], [2.054, 3.38, 8.64], [3.138, 7.323, 9.37], [2.338, 5.454, 14.853], [-0.204, 6.996, 12.089], [2.688, 1.191, 10.879], [1.793, 8.153, 9.526], [7.62, 7.162, 7.806], [9.89, 1.242, 5.265], [4.726, 0.668, 8.591], [6.337, 9.956, 11.053], [1.423, 2.177, 10.951], [8.622, 8.436, 7.803], [0.884, 9.236, 10.282], [6.9, 6.69, 9.178], [3.693, 1.406, 9.632], [5.548, 3.678, 12.605], [9.582, 4.357, 9.047], [0.354, 4.46, 6.816], [0.102, 8.453, 11.465], [4.675, 0.869, 5.331], [4.265, 4.461, 6.5], [9.904, 1.154, 12.408], [3.661, 10.243, 5.936], [2.598, 5.811, 9.355], [8.454, 5.859, 7.222], [1.17, 6.223, 12.512], [5.608, 1.663, 7.668], [7.822, 4.856, 13.338], [6.298, 7.531, 6.919], [1.896, 4.318, 17.215], [5.876, 1.959, 23.423], [7.88, 6.662, 15.41], [4.438, 1.958, 21.897], [5.462, 2.076, 18.199], [9.694, 5.454, 21.893], [5.551, 10.707, 21.61], [8.321, 5.452, 23.361], [3.025, 7.214, 21.418], [9.688, 1.958, 21.894], [5.134, 0.813, 14.687], [4.436, 8.96, 21.903], [3.023, 10.711, 21.415], [7.024, 10.707, 22.995], [8.283, 3.698, 21.41], [2.745, 7.222, 19.356], [7.026, 7.206, 22.996], [7.027, 3.703, 22.993], [5.887, 8.999, 15.913], [4.148, 9.017, 19.699], [3.065, 8.963, 23.375], [0.224, 5.513, 18.032], [9.451, 5.549, 19.698], [8.276, 7.208, 21.411], [2.846, 10.68, 19.22], [8.042, 7.267, 19.249], [0.624, 8.958, 23.422], [-0.142, 5.398, 15.884], [1.774, 7.208, 23.0], [8.21, 3.672, 19.295], [5.56, 3.706, 21.602], [6.996, 5.499, 19.621], [1.425, 10.556, 17.652], [2.799, 3.784, 19.269], [0.31, 3.706, 21.602], [5.882, 5.454, 23.423], [0.076, 1.7, 17.988], [4.523, 10.835, 17.85], [5.14, 5.607, 16.048], [1.776, 3.706, 22.996], [7.043, 1.664, 19.25], [6.742, 3.712, 17.853], [0.303, 7.208, 21.609], [2.283, 0.262, 14.544], [0.301, 10.709, 21.609], [5.571, 5.437, 18.218], [1.772, 10.709, 22.999], [8.317, 8.958, 23.366], [1.746, 2.04, 19.18], [5.298, 8.851, 17.888], [3.067, 1.958, 23.372], [3.032, 3.704, 21.414], [0.946, 3.767, 15.302], [5.552, 7.209, 21.612], [0.63, 5.455, 23.422], [9.688, 8.959, 21.895], [4.443, 5.455, 21.899], [3.26, 8.905, 16.556], [0.266, 2.175, 16.093], [4.241, 3.733, 17.729], [8.273, 10.709, 21.408], [4.236, 2.077, 19.758], [1.66, 9.025, 19.606], [5.877, 8.957, 23.426], [9.726, 3.671, 17.988], [9.461, 1.965, 19.806], [0.624, 1.961, 23.424], [9.455, 8.795, 19.79], [0.198, 8.942, 18.152], [6.963, 9.188, 19.088], [3.07, 5.457, 23.368], [8.317, 1.953, 23.368], [1.378, 7.225, 17.87], [6.188, 9.642, 14.034], [9.38, 7.225, 17.663], [3.228, 3.04, 15.181], [1.636, 5.383, 19.571], [4.207, 5.341, 19.787], [6.626, 7.138, 17.703], [9.323, 10.594, 17.977], [7.686, 6.617, 13.534], [3.564, 4.66, 16.09], [9.613, 7.073, 15.62], [4.206, 7.096, 18.023], [7.926, 10.258, 13.786], [5.414, 10.052, 12.358], [6.127, 7.155, 15.626], [2.053, 9.057, 15.312], [3.611, 1.526, 14.107], [1.101, 2.931, 13.494], [8.136, 10.641, 19.47], [6.178, 7.652, 13.746], [3.715, 5.678, 12.707], [2.607, 7.864, 13.946]]}, "run_times": ["melt and quench of 2 cells with the learned potential PET-MAD, 64 runs (166 atoms): 2,062 to 4,913 s each on 4 vCPUs (AMD EPYC, Intel Xeon).", "r²SCAN relaxation, 128 runs (166 atoms): 105 to 1,262 s each on 16 vCPUs (AMD EPYC, Intel Xeon).", "HSE06 single point, 4 runs (166 atoms): 441 to 734 s each on 16 vCPUs (AMD EPYC)."]}